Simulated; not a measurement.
{"formula": "VFeRu2", "space_group": "Fm-3m", "property": "magnetic ground state among collinear orders", "method": {"name": "r²SCAN", "program": "dft", "known_error": "On metals of V to Ni other than oxides and halides in our tests, it told rightly whether a magnet has a net moment or is an antiferromagnet in 82 of 96, made strong magnets' net moments 14% too large on average, and gave moments to 13 of 22 that have no magnetic order. Its competing phases and elements may have used any of our builds. Put on one zero, their energies agreed within 0.13 meV per atom in nine of ten, but about one magnetic run in fifty ended in another state."}, "notes": ["The moments are spins alone, and a site's is that within a sphere whose radius is about 0.4 of its atom's shortest bond.", "Moments that are too large can reverse the polarisation's sign, as they do in iron.", "In our tests r²SCAN made most magnetic metals' net moments too large, a few by over half. A weak moment can be several times too large, and even a large one may not be real."], "caution": "Some of these results are doubtful; see the notes after them.", "structure": {"cell": {"a": 5.964}, "sites": [["V", "4a", 0, 0, 0], ["Fe", "4b", 0.5, 0.5, 0.5], ["Ru", "8c", 0.25, 0.25, 0.25]], "relaxed_in": "r²SCAN", "starting_structure": "a calculated one from the Materials Project"}, "values": {"magnetic_order": "ferromagnetic", "kind_of_order_is_decided_in_this_method": true, "net_moment_μB_per_formula_unit": 4.69, "magnetisation_T": 1.03, "site_moments_μB": {"V": 0.12, "Fe": 3.37, "Ru": 0.62}, "spin_polarisation_at_fermi_level_percent": -25, "list_of_orders": [{"order": "parallel spins", "energy_meV_per_magnetic_atom": 0}, {"order": "spins opposed in 1/4 of the Fe–Fe pairs at 4.22 Å and half at 5.96 Å", "energy_meV_per_magnetic_atom": 17.2}, {"order": "spins opposed in half of the Fe–Fe pairs at 4.22 Å and all at 5.96 Å", "energy_meV_per_magnetic_atom": 108}, {"order": "spins opposed in 2/3 of the Fe–Fe pairs at 4.22 Å and none at 5.96 Å", "energy_meV_per_magnetic_atom": 133}]}, "ground_state": {"method": "r²SCAN", "program": "dft", "energy_above_hull_meV_per_atom": 0}, "notes_on_the_results": {"notes": ["By their coarse meshes of k-points, the list's energies can be several meV off.", "The polarisation is averaged over about 0.1 eV, and is negative since it favours the minority spin.", "This is the lowest state found from seven collinear starts. The list's distances and energies, per Fe, are from rougher runs with fewer k-points, on the structure relaxed from parallel spins. With the two compared states relaxed and with the full k-points, the best other state lies 13.4 meV per Fe higher. The best other state turns over less often than the simplest orders do, as with two layers up and two down, or unevenly, as with one spin in four. Against parallel spins, the lowest of the simplest lies at +105 meV per Fe with the full k-points. The list leaves out further states, from +140 up."]}}